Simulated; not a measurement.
{"formula": "Co2Ni4Cu", "space_group": "R-3m", "property": "orbital make-up of the electronic states", "method": {"name": "r²SCAN, with Löwdin's projections of the states", "program": "our DFT code", "known_error": "In our tests on 61 crystals, our DFT code and VASP agreed within 0.05 eV on a centre and 1 point on a share nine times in ten, but another choice of orbitals often changes a share by 10 to 60% of itself, and typically moves a centre by 0.1 eV, or by 0.3 for an early metal's d and 0.7 for a metal's p."}, "notes": ["Our DFT code projects the states on free atoms' orbitals, made orthogonal by Löwdin's method, and our own script averages over energy, so counts and shares are approximate.", "A shell's centre is the mean energy of the middle 80% of its filled states, over all its element's atoms, and its marks are the means around their 10% and 90% points. Its count includes its share of the bonds, so a formally empty shell has one too.", "Energies are from the Fermi level, and states are counted down to −12 eV. A shell may have gaps between its marks, so its centre is a mean and needn't be a level. Weight in a distant band can pull a mark far out, and the centre too.", "Densities of states are of both spins, and are converged to about 5%, except beside narrow peaks and in dips. Those at the Fermi level are averaged over about 0.1 eV, so beside a steep edge they take in its tail.", "The rest of the states lies in shells that aren't named, such as most elements' outer s, or in no orbital, as between the atoms. Most metals' empty p shells aren't projected on, so their neighbours' counts and shares take in part of that weight.", "The remaining notes are on the crystal's structure and ground state.", "r²SCAN puts the magnetic metals Cr, Fe and Co too low in energy beside many of their compounds, so one that has been made can seem unstable, most of all where that element is among its competing phases.", "r²SCAN can give a metal moments that are too large, or that the real one lacks, and can choose the wrong order."], "caution": "The crystal's structure or ground state is in some doubt; see the notes after the results.", "values": {"filled_shells": {"Co 3d": {"electrons_per_atom": 7.7, "centre_eV": -3.01, "lower_mark_eV": -5.1, "upper_mark_eV": -0.9}, "Ni 3d": {"electrons_per_atom": 8.8, "centre_eV": -2.32, "lower_mark_eV": -4.4, "upper_mark_eV": -0.8}, "Cu 3d": {"electrons_per_atom": 9.8, "centre_eV": -3.14, "lower_mark_eV": -4.7, "upper_mark_eV": -1.6}}, "states_at_the_fermi_level_per_eV_per_atom": 0.91, "mean_states_per_eV_per_atom_in_ranges_from_the_fermi_level": {"−1.5 to 0 eV": 1.45, "−0.3 to 0 eV": 0.86, "0 to 0.3 eV": 1.01, "0 to 1.5 eV": 0.78}, "shares_at_the_fermi_level_percent": {"Ni 3d": 54, "Co 3d": 32, "Cu 3d": 2, "the rest": 12}, "states_at_the_fermi_level_per_eV_per_atom_of_its_element": {"Co 3d": 1.01, "Ni 3d": 0.85, "Cu 3d": 0.14}}, "structure": {"cell": {"a": 2.463, "c": 42.763}, "sites": [["Co", "6c", 0, 0, 0.4289], ["Ni", "6c", 0, 0, 0.1429], ["Ni", "6c", 0, 0, 0.2846], ["Cu", "3a", 0, 0, 0]], "relaxed_in": "r²SCAN", "starting_structure": "a calculated one from the Alexandria database"}, "ground_state": {"method": "r²SCAN", "program": "our DFT code", "energy_above_hull_meV_per_atom": 31, "magnetic_order": "ferromagnetic", "kind_of_order_is_decided_in_this_method": false}, "notes_on_the_results": {"notes": ["Within 1.5 eV of the Fermi level the density of states, per eV and atom and averaged over about 0.1 eV, is highest (2.78) at −1.30 eV. Within 1.5 eV of the Fermi level it is lowest (0.33) at the upper end of that range.", "The remaining notes are on the crystal's structure and ground state.", "The magnetic order is undecided, since the lowest states are too close to rank with confidence."]}, "run_times": {"this_property": ["Our DFT code, r²SCAN single point with density of states (7 atoms, 16×16×16 k-mesh, 31×31×31 k-mesh for the density of states, spin-polarised): 3.0 min on 16 vCPUs (AMD EPYC)."]}}